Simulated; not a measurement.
{"series": "The ions of FeFₙ(CO)2, in the gas", "what_changes": "the number of F ligands, n", "about": "These values are gathered from the members' own records, and the series may have further members that aren't given here. A pair of members is compared in the methods that have both. The methods disagree on it if two put it in opposite orders, each by more than any stated margin, and it's otherwise too close to tell if one is within that margin. Signs are counted likewise. A percentage is null where the mean size is within the margin. Agreement between methods doesn't show that they're right.", "quantities": [{"quantity": "the vertical ionisation energy, in eV", "methods_and_checks": ["Single points in PySCF, in a triple-zeta basis with diffuse functions (quadruple zeta for CCSD(T)), on ωB97X-D3(BJ) structures, with a shared spin–orbit shift and, unless the value is vertical, zero-point energy. A member may never have been made. The check that follows covers only the members that are marked as within it. On 24 measured vertical ionisation energies of transition metals' compounds (d⁰ and d¹⁰ halides and oxides, metallocenes and two carbonyls), ωB97M-V is off by a mean of 0.22 eV (2.3%), which passes the limit of 5% that was set beforehand, as do its trends."], "members": [{"member": "Fe(CO)2", "note": "CCSD(T) is unsure, since its triples move it by 0.60 eV for this value. In the reference determinant of CCSD(T), Fe(CO)2 is a mixture of spins (⟨S²⟩ is 2.26, against 2.00 for a pure triplet), which makes CCSD(T) and B2GP-PLYP-D3(BJ) less sure.", "ωB97M-V": 6.58, "PBE0-D3(BJ)": 6.55, "r²SCAN-D4": 6.66, "B2GP-PLYP-D3(BJ)": 6.94, "CCSD(T)": 6.75}, {"member": "FeF(CO)2", "note": "The methods disagree on the spin of FeF(CO)2: the doublet is lower in r²SCAN-D4 and B2GP-PLYP-D3(BJ), by up to 0.37 eV. The relaxed FeF(CO)2 is taken as the quartet in every method. In the reference determinant of CCSD(T), FeF(CO)2 is a mixture of spins (⟨S²⟩ is 4.07, against 3.75 for a pure quartet), which makes CCSD(T) and B2GP-PLYP-D3(BJ) less sure.", "ωB97M-V": 8.08, "PBE0-D3(BJ)": 8.25, "r²SCAN-D4": 8.51, "B2GP-PLYP-D3(BJ)": 7.92, "CCSD(T)": 7.99}, {"member": "FeF2(CO)2", "ωB97M-V": 9.52, "PBE0-D3(BJ)": 9.38, "r²SCAN-D4": 9.24, "B2GP-PLYP-D3(BJ)": 9.41, "CCSD(T)": 9.23}], "agreement": {"margin": 0.05, "all methods": {"on_each_member's_sign": {"agree": 3, "disagree": 0}, "on_each_pair's_order": {"agree": 3, "disagree": 0}}, "PBE0-D3(BJ) against ωB97M-V": {"on_each_member's_sign": {"agree": 3, "disagree": 0}, "on_each_pair's_order": {"agree": 3, "disagree": 0}, "mean_difference": 0.0, "mean_absolute_difference_as_percent_of_the_mean_size": 1.4, "mean_absolute_difference_in_changes_between_members_as_percent_of_their_mean_size": 10.5}, "r²SCAN-D4 against ωB97M-V": {"on_each_member's_sign": {"agree": 3, "disagree": 0}, "on_each_pair's_order": {"agree": 3, "disagree": 0}, "mean_difference": 0.0767, "mean_absolute_difference_as_percent_of_the_mean_size": 3.3, "mean_absolute_difference_in_changes_between_members_as_percent_of_their_mean_size": 24.1}, "B2GP-PLYP-D3(BJ) against ωB97M-V": {"on_each_member's_sign": {"agree": 3, "disagree": 0}, "on_each_pair's_order": {"agree": 3, "disagree": 0}, "mean_difference": 0.03, "mean_absolute_difference_as_percent_of_the_mean_size": 2.6, "mean_absolute_difference_in_changes_between_members_as_percent_of_their_mean_size": 17.7}, "CCSD(T) against ωB97M-V": {"on_each_member's_sign": {"agree": 3, "disagree": 0}, "on_each_pair's_order": {"agree": 3, "disagree": 0}, "mean_difference": -0.07, "mean_absolute_difference_as_percent_of_the_mean_size": 2.3, "mean_absolute_difference_in_changes_between_members_as_percent_of_their_mean_size": 15.6}}}, {"quantity": "the adiabatic ionisation energy, in eV", "methods_and_checks": ["Single points in PySCF, in a triple-zeta basis with diffuse functions (quadruple zeta for CCSD(T)), on ωB97X-D3(BJ) structures, with a shared spin–orbit shift and, unless the value is vertical, zero-point energy. A member may never have been made. Each ion has the lowest form that any start reached. Other isomers weren't searched for, and may lie lower. The check that follows covers only the members that are marked as within it. On 23 measured adiabatic ionisation energies of transition metals' compounds (small oxides, carbonyls, Cp compounds and three monofluorides), ωB97M-V is off by a mean of 0.22 eV (2.9%), which passes the limit of 5% that was set beforehand, as do its trends."], "members": [{"member": "Fe(CO)2", "note": "It's within the check. ωB97M-V is 0.37 eV from CCSD(T) for this value, so the main value is unsure. CCSD(T) is unsure, since its triples move it by 0.73 eV for this value. Its own record has more doubts.", "ωB97M-V": 6.28, "PBE0-D3(BJ)": 6.41, "r²SCAN-D4": 6.64, "B2GP-PLYP-D3(BJ)": 6.83, "CCSD(T)": 6.65}, {"member": "FeF(CO)2", "note": "The methods disagree on the spin of FeF(CO)2: the doublet is lower in r²SCAN-D4 and B2GP-PLYP-D3(BJ), by up to 0.37 eV. The relaxed FeF(CO)2 is taken as the quartet in every method. In the reference determinant of CCSD(T), FeF(CO)2 is a mixture of spins (⟨S²⟩ is 4.07, against 3.75 for a pure quartet), which makes CCSD(T) and B2GP-PLYP-D3(BJ) less sure.", "ωB97M-V": 7.47, "PBE0-D3(BJ)": 7.72, "r²SCAN-D4": 8.18, "B2GP-PLYP-D3(BJ)": 7.34, "CCSD(T)": 7.46}, {"member": "FeF2(CO)2", "note": "The methods disagree on the spin of FeF2(CO)2⁺: the quartet is lower in r²SCAN-D4, by up to 0.17 eV. The relaxed FeF2(CO)2⁺ is taken as the sextet in every method.", "ωB97M-V": 9.25, "PBE0-D3(BJ)": 9.12, "r²SCAN-D4": 9.01, "B2GP-PLYP-D3(BJ)": 9.17, "CCSD(T)": 8.98}], "agreement": {"margin": 0.05, "all methods": {"on_each_member's_sign": {"agree": 3, "disagree": 0}, "on_each_pair's_order": {"agree": 3, "disagree": 0}}, "PBE0-D3(BJ) against ωB97M-V": {"on_each_member's_sign": {"agree": 3, "disagree": 0}, "on_each_pair's_order": {"agree": 3, "disagree": 0}, "mean_difference": 0.0833, "mean_absolute_difference_as_percent_of_the_mean_size": 2.2, "mean_absolute_difference_in_changes_between_members_as_percent_of_their_mean_size": 12.8}, "r²SCAN-D4 against ωB97M-V": {"on_each_member's_sign": {"agree": 3, "disagree": 0}, "on_each_pair's_order": {"agree": 3, "disagree": 0}, "mean_difference": 0.277, "mean_absolute_difference_as_percent_of_the_mean_size": 5.7, "mean_absolute_difference_in_changes_between_members_as_percent_of_their_mean_size": 32.0}, "B2GP-PLYP-D3(BJ) against ωB97M-V": {"on_each_member's_sign": {"agree": 3, "disagree": 0}, "on_each_pair's_order": {"agree": 3, "disagree": 0}, "mean_difference": 0.113, "mean_absolute_difference_as_percent_of_the_mean_size": 3.3, "mean_absolute_difference_in_changes_between_members_as_percent_of_their_mean_size": 22.9}, "CCSD(T) against ωB97M-V": {"on_each_member's_sign": {"agree": 3, "disagree": 0}, "on_each_pair's_order": {"agree": 3, "disagree": 0}, "mean_difference": 0.03, "mean_absolute_difference_as_percent_of_the_mean_size": 2.8, "mean_absolute_difference_in_changes_between_members_as_percent_of_their_mean_size": 21.5}}}, {"quantity": "the adiabatic electron affinity, in eV", "methods_and_checks": ["Single points in PySCF, in a triple-zeta basis with diffuse functions (quadruple zeta for CCSD(T)), on ωB97X-D3(BJ) structures, with a shared spin–orbit shift and, unless the value is vertical, zero-point energy. A member may never have been made. Each ion has the lowest form that any start reached. Other isomers weren't searched for, and may lie lower. The check that follows covers only the members that are marked as within it. On 36 measured adiabatic electron affinities of transition metals' compounds (mostly oxides and carbonyls, with only two halides), ωB97M-V is off by a mean of 0.20 eV (9.8%), which passes the limit of 12% that was set beforehand, as do its trends."], "members": [{"member": "Fe(CO)2", "note": "The methods disagree on the spin of Fe(CO)2⁻: the quartet is lower in r²SCAN-D4, by up to 0.31 eV. The relaxed Fe(CO)2⁻ is taken as the doublet in every method. The double hybrid lies 0.72 eV outside the other functionals' range for this value. Either side may be wrong, as where one determinant describes a species badly. Its own record has more doubts.", "ωB97M-V": 0.87, "PBE0-D3(BJ)": 1.03, "B2GP-PLYP-D3(BJ)": 0.15, "CCSD(T)": 0.84}, {"member": "FeF(CO)2", "note": "The methods disagree on the spin of FeF(CO)2: the doublet is lower in r²SCAN-D4 and B2GP-PLYP-D3(BJ), by up to 0.37 eV. The relaxed FeF(CO)2 is taken as the quartet in every method. ωB97M-V is 0.39 eV from CCSD(T) for this value, so the main value is unsure. Its own record has more doubts.", "ωB97M-V": 1.64, "PBE0-D3(BJ)": 1.87, "r²SCAN-D4": 2.32, "B2GP-PLYP-D3(BJ)": 1.76, "CCSD(T)": 2.03}, {"member": "FeF2(CO)2", "note": "The methods disagree on the spin of FeF2(CO)2⁻: the doublet is lower in r²SCAN-D4, by up to 0.08 eV. The relaxed FeF2(CO)2⁻ is taken as the quartet in every method. In ωB97M-V, FeF2(CO)2⁻ is a mixture of spins (⟨S²⟩ is 4.15, against 3.75 for a pure quartet), and no energy is corrected for that.", "ωB97M-V": 1.65, "PBE0-D3(BJ)": 2.03, "r²SCAN-D4": 2.51, "B2GP-PLYP-D3(BJ)": 1.6, "CCSD(T)": 1.81}]}, {"quantity": "the peak of the total cross section for ionisation by electrons, in Å²", "methods_and_checks": ["The binary-encounter-Bethe (BEB) model, on PySCF's Hartree–Fock orbitals with its threshold moved to DFT's ionisation energy, or on G₀W₀'s levels from ωB97X-D3(BJ). Both have core potentials beyond Ne. On 1 measured peak cross section of a transition metal's compound, BEB on Hartree–Fock's levels is off by 0.30 Å² (2.0%), but that is too few to judge."], "members": [{"member": "Fe(CO)2", "note": "In the reference determinant of CCSD(T), Fe(CO)2 is a mixture of spins (⟨S²⟩ is 2.26, against 2.00 for a pure triplet), which makes CCSD(T) and B2GP-PLYP-D3(BJ) less sure.", "BEB on Hartree–Fock's levels": 8.49, "BEB on G₀W₀'s levels": 10.9}, {"member": "FeF(CO)2", "note": "The methods disagree on the spin of FeF(CO)2: the doublet is lower in r²SCAN-D4 and B2GP-PLYP-D3(BJ), by up to 0.37 eV. The relaxed FeF(CO)2 is taken as the quartet in every method. In the reference determinant of CCSD(T), FeF(CO)2 is a mixture of spins (⟨S²⟩ is 4.07, against 3.75 for a pure quartet), which makes CCSD(T) and B2GP-PLYP-D3(BJ) less sure.", "BEB on Hartree–Fock's levels": 8.7, "BEB on G₀W₀'s levels": 11.2}, {"member": "FeF2(CO)2", "BEB on Hartree–Fock's levels": 9.52, "BEB on G₀W₀'s levels": 11.7}], "agreement": {"BEB on G₀W₀'s levels against BEB on Hartree–Fock's levels": {"on_each_member's_sign": {"agree": 3, "disagree": 0}, "on_each_pair's_order": {"agree": 3, "disagree": 0}, "mean_difference": 2.36, "mean_absolute_difference_as_percent_of_the_mean_size": 26.5, "mean_absolute_difference_in_changes_between_members_as_percent_of_their_mean_size": 31.1}}}, {"quantity": "the mean static electronic polarisability, in Å³", "methods_and_checks": ["ωB97M-V without its VV10 term, in PySCF, with all electrons in x2c-TZVPPall and diffuse functions. The polarisability is the electronic part alone, from the dipole in small static fields. The check that follows covers only the members that are marked as within it. On 16 measured polarisabilities (of hydrides, halides, three metallocenes and OsO4), ωB97M-V is off by a mean of 0.31 Å³ (3.6%), which passes the limit of 6% that was set beforehand, as do its trends."], "members": [{"member": "Fe(CO)2", "note": "In the reference determinant of CCSD(T), Fe(CO)2 is a mixture of spins (⟨S²⟩ is 2.26, against 2.00 for a pure triplet), which makes CCSD(T) and B2GP-PLYP-D3(BJ) less sure.", "ωB97M-V": 13.8}, {"member": "FeF(CO)2", "note": "The methods disagree on the spin of FeF(CO)2: the doublet is lower in r²SCAN-D4 and B2GP-PLYP-D3(BJ), by up to 0.37 eV. The relaxed FeF(CO)2 is taken as the quartet in every method. In the reference determinant of CCSD(T), FeF(CO)2 is a mixture of spins (⟨S²⟩ is 4.07, against 3.75 for a pure quartet), which makes CCSD(T) and B2GP-PLYP-D3(BJ) less sure.", "ωB97M-V": 9.52}, {"member": "FeF2(CO)2", "ωB97M-V": 7.91}]}]}